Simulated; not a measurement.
{"formula": "EuZr(BO3)2", "space_group": "R-3", "property": "magnetic ordering temperature, exchange couplings and magnons", "method": {"name": "r²SCAN+U (U = 5.4 eV on Eu) linear response, with a classical Monte Carlo", "program": "The DFT code and UppASD 6.0.2", "known_error": "It gave 0.5 to 2.9 times the measured one, and came within a quarter for none."}, "notes": ["These values belong to the calculated collinear order, which may well not be the real one, and another order would have others.", "The spins are turned slightly, with all the electrons free to relax, and the energy is mapped on E = −Σ J e·e over pairs of unit vectors, so a positive J favours parallel spins.", "The Curie–Weiss temperature is much rougher than an ordering temperature, and can have the wrong sign where couplings compete.", "A coupling's neighbours are the number of such pairs that an atom of its first site has, on average.", "With the same couplings, quantum spins S would have mean-field and Curie–Weiss temperatures (S + 1)/S times as large as these classical ones.", "The model leaves out the spins' dipolar energy, which matters where they order at a few kelvin.", "With a U the couplings and magnons may still be too strong. Classical spins order too low, which can hide that in the temperature.", "The remaining notes are on the crystal's structure and ground state.", "r²SCAN can make the volume of a compound of divalent Eu 5% too small.", "r²SCAN puts europium's filled 4f states too high, so the real gap may be much wider than r²SCAN's.", "r²SCAN can choose the wrong magnetic order, or give one to a crystal that really has none."], "caution": "The crystal's structure or ground state is in some doubt; see the notes after the results.", "values": {"curie_temperature_K": 0.59, "mean_field_temperature_K": 0.82, "curie_weiss_temperature_K": 0.82, "model_keeps_the_order": true, "magnon_bandwidth_meV": 0.087, "spin_wave_stiffness_meV_Å2": 0.25, "exchange_stiffness_pJ_per_m": 0.01, "mean_spins_with_what_they_induce_μB": {"Eu": 7.0}, "chief_couplings": [{"pair": "Eu–Eu", "distance_Å": 5.04, "neighbours": 6, "J_meV": 0.03}]}, "structure": {"cell": {"a": 5.043, "c": 16.598}, "sites": [["Eu", "3a", 0, 0, 0], ["Zr", "3b", 0, 0, 0.5], ["B", "6c", 0, 0, 0.2406], ["O", "18f", 0.038, 0.4247, 0.9083]], "relaxed_in": "r²SCAN", "starting_structure": "a calculated one, made by putting other elements into a structure from the Materials Project or the Crystallography Open Database and relaxing it with the learned potential PET-OMat"}, "ground_state": {"method": "r²SCAN", "program": "dft", "energy_above_hull_meV_per_atom": 0, "magnetic_order": "ferromagnetic", "kind_of_order_is_decided_in_this_method": false}, "notes_on_the_results": {"notes": ["Europium's couplings are weak, so they can be sensitive to the PAW data, to the U, and to the orbitals on which that acts, which here are orthogonalised pseudo-atomic ones.", "In this calculation it is an insulator.", "All of one atom's couplings add up to: Eu +0.21 meV. The model fades them out between 7 and 14 Å, and each sum is of the faded ones, though the chief couplings are given whole.", "In the model this order is stable against every small turn, so no spiral, canting or other order lies lower.", "The magnons are from linear spin-wave theory without anisotropy. Their stiffness is the geometric mean of three principal values that run from 0.10 to 0.38 meV Å².", "The response is on a k-mesh of 196 points, with a smearing of 0.05 eV.", "The remaining notes are on the crystal's structure and ground state.", "The magnetic order is undecided, since the lowest states are too close to rank with confidence.", "The gap depends on the order: in r²SCAN and on the same k-points, another state, with opposed spins and no net moment, has a gap that is 0.06 eV wider."]}, "run_times": {"this_property": ["r²SCAN+U single point (10 atoms, 162 k-points, spin-polarised, light settings): 21 s on 4 vCPUs (Intel Xeon).", "r²SCAN+U single point with exchange couplings (10 atoms, 196 k-points, spin-polarised): 9.3 min on 4 vCPUs (Intel Xeon).", "UppASD, classical Heisenberg Monte Carlo temperature scan with the model's ground state and spin waves (1 spin and 54 couplings per cell, supercells of some thousands of spins): 79 s on 2 vCPUs (AMD EPYC).", "Together these used 41 vCPU-minutes."]}}